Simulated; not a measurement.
{"step": "SiH2F* → SiHF* + H*", "face": "CoSi₂(111)", "about": "Part of a network of reactions for the thermal atomic layer deposition of CoSi2 on itself. The slab was cut from the crystal at rev-vdW-DF2's lattice (a = 5.349 Å), and is 10.7 Å thick, with its lowest 50% of atoms held and Si outermost. In rev-vdW-DF2 it had the lowest surface energy of 18 endings of 9 low-index faces that aren't polar, each in its smallest cell, at chemical potentials midway between those of the film's equilibria with its two neighbouring solids. In rev-vdW-DF2's tests of this slab with Cl, CO and an adatom, a finer k-mesh than the energies' moved an energy of adsorption by up to 0.02 eV (1.6%), a wider cell (where the site was the same) by 0.01 eV (1.2%), and more held layers by 0.09 eV (7.5%), where the percentages are of those energies' mean size.", "method": "Plane-wave PAW DFT in our DFT code. rev-vdW-DF2 made the structures and vibrations, from starts that learned potentials proposed, and r²SCAN+rVV10, optB88-vdW and RPBE are single points on those structures. optB88-vdW is close kin to rev-vdW-DF2, so their agreement shows little, and RPBE has no dispersion, so it binds large fragments too weakly. A star marks what is adsorbed. Each fragment is alone in its cell on a clean face, where a film that grows is crowded and rough. Energies are electronic, with no zero-point energy unless they say so. The slab is Co36Si72, with its lowest 54 atoms held, in a cell of 1.12 nm² by 27.5 Å, with a dipole correction. Its k-mesh is 2×2 shifted for structures and 3×3 shifted for energies, which are extrapolated from a Gaussian smearing of 0.2 eV. Each energy had a search for lower electronic states. rev-vdW-DF2's also tested for a magnet, and the other methods have spin only where it found one. Wavenumbers are with the slab held still, so by the reduced mass the stretch of a bond to one of its atoms is too low, by up to about half where that atom is much the lighter. Reactants and products are each at their lowest found, and apart, from runs that aren't among those timed here. Atoms count as bonded within 1.22 times the sum of their covalent radii plus 0.1 Å, and hollows of different stacking aren't told apart.", "search": "The learned potential PET-MAD began 18 scans and 40 guesses with the bonds half made, and refined the lowest, which it also tried at 24 other places. Another learned potential climbed from 32 copies of the lowest tops. DFT tried 2 of the lowest paths, and a lower one may exist. Moves between sites and conformers are taken to be faster than the step. One calculator jumped between all these structures, which is the likely cause of any warning on its trajectory's energy.", "known_errors": ["Against 15 barriers of small molecules on Ru, Rh, Ir and NiAl, derived from measurements (three are those of functionals that match molecular beams, one of them RPBE), the mean absolute error was 0.41 eV (46% of the mean size) in rev-vdW-DF2, 0.50 (55%) in r²SCAN+rVV10, 0.35 (39%) in optB88-vdW and 0.16 (18%) in RPBE. On average rev-vdW-DF2 put the 7 from the gas 0.56 eV (77%) too low, the 5 splittings on the surface 0.29 eV (31%) too low and the 3 recombinations 0.28 eV (22%) too high. In rev-vdW-DF2, 29 differences between them of over 0.2 eV (0.87 on average) were 58% off, and 86% had the right sign. So rev-vdW-DF2 missed our pass mark (0.2 eV and 25%, with differences under 50% off and 85% right in sign). RPBE met it. Trends between faces are barely tested. No measured case had a halogen, a precursor or a large ligand, or was on Mo or a silicide.", "A random 162 steps were searched again on PET-MAD alone, about three times as hard and from another seed. In rev-vdW-DF2 its top was over 0.1 eV lower (about 14% of a typical barrier) in 24, and that much higher in 11. Only 10 of the lower ones were converged saddles that lead to the products, and those were at most 0.5 eV lower.", "As a test of the program alone, VASP made r²SCAN+rVV10 single points on the same structures for 1099 steps of smaller fragments without spin. Its barriers differed from our DFT code's by a mean 0.004 eV (0.6% of their mean size), and by at most 0.03."], "outcome": "The top is a saddle that was converged on DFT's forces, with a negative curvature along its mode. DFT relaxations from its two sides gave the structures before and after it. Those could stop at 0.05 eV/Å, so either may be a shelf and no true minimum.", "top_above_the_reactants_eV": {"rev-vdW-DF2": 0.17, "r²SCAN+rVV10": 0.04, "optB88-vdW": 0.24, "RPBE": 0.18, "range": "0.20 eV, 127% of their mean size (0.20 eV without RPBE)"}, "reaction_energy_eV": {"rev-vdW-DF2": -0.32, "r²SCAN+rVV10": -0.53, "optB88-vdW": -0.23, "RPBE": -0.33, "range": "0.30 eV, 85% of their mean size (0.30 eV without RPBE)", "signs": "agree"}, "rates": {"about": "By transition-state theory, at kT/h over the highest in free energy of the top and the two sides, with no tunnelling, diffusion or count of equivalent paths. Where two fragments meet, a constant is per site, and is to be multiplied by both coverages. The adsorbate's atoms vibrate harmonically on a rigid slab, with imaginary modes and those under 50 cm⁻¹ raised to that, which understates the entropy of what is loosely bound.", "°C": [200, 300, 400], "forward": {"rev-vdW-DF2_zero_point_change_to_the_top_eV": -0.05, "rev-vdW-DF2_prefactor_over_the_top_at_300_°C_per_s": "2.1e+12", "log10_rate_constant_per_s": {"rev-vdW-DF2": [11.0, 11.2, 11.4], "r²SCAN+rVV10": [12.4, 12.4, 12.4], "optB88-vdW": [10.3, 10.7, 10.9], "RPBE": [10.9, 11.1, 11.3], "range": [2.1, 1.7, 1.5], "range_without_RPBE": [2.1, 1.7, 1.5]}}, "backward": {"rev-vdW-DF2_zero_point_change_to_the_top_eV": -0.01, "rev-vdW-DF2_prefactor_over_the_top_at_300_°C_per_s": "2.6e+12", "log10_rate_constant_per_s": {"rev-vdW-DF2": [7.2, 8.1, 8.8], "r²SCAN+rVV10": [6.4, 7.5, 8.2], "optB88-vdW": [7.5, 8.4, 9.0], "RPBE": [7.0, 7.9, 8.6], "range": [1.1, 0.9, 0.8], "range_without_RPBE": [1.1, 0.9, 0.8]}}}, "in_rev-vdW-DF2": {"apart": {"SiH2F*": "Si to 1 Co and 1 Si", "SiHF*": "Si to 1 Co and 2 Si", "H*": "H to 1 Co and 1 Si"}, "along_the_path": {"before": {"eV_against_the_top_on_the_structures_mesh": -0.04, "parting_Si2–H3_Å": 1.74, "bonded": "Si to 1 Co and 2 Si; H to 1 Si"}, "top": {"eV_against_the_top_on_the_structures_mesh": 0.0, "parting_Si2–H3_Å": 2.13, "bonded": "Si to 1 Co and 2 Si; H to 1 Si"}, "after": {"eV_against_the_top_on_the_structures_mesh": -0.04, "parting_Si2–H3_Å": 2.73, "bonded": "Si to 1 Co and 2 Si; H to 1 Si"}}, "at_the_top": {"bonds_to_the_slab_Å": {"Si2–Co(s)": [2.19], "Si2–Si(s)": [2.56, 2.58], "H3–Si(s)": [1.56]}, "own_bonds_Å": {"F1–Si2": 1.61, "Si2–H4": 1.49}, "bader_charge_e": -0.34, "bader_charges_e": {"F1": -0.86, "Si2": 1.74, "H3": -0.6, "H4": -0.62}, "work_function_eV": {"clean": 5.15, "with_it": 5.14}, "d_band_centre_of_the_bonded_atoms_when_clean_eV": -1.26, "largest_move_of_a_slab_atom_Å": 0.16, "wavenumbers_cm-1": "125i 75 119 188 311 350 502 654 787 839 1771 2136", "structure_Å": "F1 0.00 0.00 2.80; Si2 0.92 0.52 1.59; H3 2.32 -1.08 1.62; H4 2.06 1.24 2.24; Co(s) 0.41 0.22 -0.52; Si(s) 2.33 -0.97 0.07; Si(s) 0.34 2.50 0.02"}}, "run_times": ["a search for a fragment's poses with the learned potential PET-MAD (112 atoms): 470 s on 16 vCPUs (Intel Xeon).", "a search for a step's saddles with the learned potential PET-MAD (112 atoms): 1,051 s on 16 vCPUs (AMD EPYC).", "rev-vdW-DF2 search for a saddle and its ends in our DFT code, with the learned potential PET-MAD choosing the steps (112 atoms): 703 s on 16 vCPUs (Intel Xeon).", "rev-vdW-DF2 relaxation of a slab in our DFT code (108 atoms): 32 s on 16 vCPUs (AMD EPYC).", "rev-vdW-DF2 single point on a slab in our DFT code, with a search for lower electronic states, 3 runs (108 to 112 atoms): 19 to 995 s each on 16 vCPUs (AMD EPYC, Intel Xeon).", "r²SCAN+rVV10 single point on a slab in our DFT code, with a search for lower electronic states, 2 runs (108 to 112 atoms): 115 to 468 s each on 16 vCPUs (AMD EPYC, Intel Xeon).", "optB88-vdW single point on a slab in our DFT code, with a search for lower electronic states, 2 runs (108 to 112 atoms): 45 to 154 s each on 16 vCPUs (AMD EPYC, Intel Xeon).", "RPBE single point on a slab in our DFT code, with a search for lower electronic states, 2 runs (108 to 112 atoms): 34 to 101 s each on 16 vCPUs (AMD EPYC, Intel Xeon).", "searches for saddles and their ends with a learned potential, and not DFT (112 atoms): 21 s on one shared H100.", "rev-vdW-DF2 force constants of an adsorbate by finite differences in our DFT code (112 atoms): 610 s on 16 vCPUs (Intel Xeon)."]}